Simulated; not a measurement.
{"formula": "La2O3", "space_group": "P-3m1", "property": "a dopant's or impurity's charge states, levels and formation energy", "of": {"defect": "interstitial As"}, "series": ["Guests between the atoms in La2O3 (P-3m1)", "As between the atoms in different crystals"], "results": {"r²SCAN": {"method": {"name": "r²SCAN supercell at one k-point, searched from several starting structures in PBEsol, corrected for its size, and set against HSE06's band edges", "program": "VASP 6.6.1 for the supercells and the alignment of the band edges, and our DFT code for the host's permittivities, gap in HSE06 and competing phases, with our own scripts for the search, the relaxations and the size correction", "known_error": "As it's run here, against 10 measured levels of interstitials (all in Si or Ge), this method was 0.08 eV off on average, or 7% of the gap (18% at worst), where guessing mid-gap is 27% off. Any that it didn't find in the gap (2) count as at its edge. That passed our mark. The tests of the method as it's run here weren't blind: the calculation, and our rules for which values count, were refined after results on those cases had been seen, though nothing was fitted to them. Formation energies were checked only for 8 interstitial 3d metals in Si, and were 0.43 eV (16%) from measured ones on average, and mostly too low.", "formation_energies": "They are VASP's, and aren't shifted to our DFT code's, since no repeat in that code gave one. Only one of the host's elements is set by our DFT code's formation energy of the host. VASP's PAW files here are lighter, and on 247 binary compounds such files' formation energies differed from our DFT code's by 2% on average, but by up to 0.6 eV an ion in oxides."}, "values": {"stable_charges": null, "transition_levels": null, "formation_energy_with_fermi_level_at_valence_band_top_eV": null, "formation_energy_with_fermi_level_in_mid_gap_eV": null}}, "HSE06": {"method": {"name": "HSE06 supercell at one k-point, with the atoms relaxed from where r²SCAN left them after a search in PBEsol, and corrected for its size", "program": "Our DFT code, after the semilocal runs in VASP 6.6.1, with our own scripts for the search, the relaxations and the size correction", "known_error": "As it's run here, against 9 measured levels of interstitials (all in Si or Ge), this method was 0.13 eV off on average, or 12% of the gap (28% at worst), where guessing mid-gap is 26% off. Any that it didn't find in the gap (2) count as at its edge. That missed our pass mark, since it lacked over a fifth of the levels. It gave no value for 1 more. The tests of the method as it's run here weren't blind: the calculation, and our rules for which values count, were refined after results on those cases had been seen, though nothing was fitted to them."}, "values": {"stable_charges": null, "transition_levels": null}}, "DD-RSH-CAM": {"method": {"name": "DD-RSH-CAM supercell at one k-point, with the atoms relaxed from where r²SCAN left them after a search in PBEsol, and corrected for its size", "program": "Our DFT code, after the semilocal runs in VASP 6.6.1, with our own scripts for the search, the relaxations and the size correction", "known_error": "As it's run here, against 9 measured levels of interstitials (all in Si or Ge), this method was 0.23 eV off on average, or 20% of the gap (54% at worst), and mostly too high, where guessing mid-gap is 26% off. Any that it didn't find in the gap (2) count as at its edge. That missed our pass mark, since it lacked over a fifth of the levels. It gave no value for 1 more. The tests of the method as it's run here weren't blind: the calculation, and our rules for which values count, were refined after results on those cases had been seen, though nothing was fitted to them."}, "values": {"stable_charges": null, "transition_levels": null}}}, "agreement": "No functional gave this defect settled charges or levels, so there are none to compare.", "explaining_quantities": {"about": "These are for the first supercell, and the charges that came out stable, except those whose energy is only an estimate. Each functional relaxes from the last one's structure, and stops once it's predicted to gain under 8 meV more (16 in r²SCAN, after its first step), so distances may be a few hundredths of an Å off its own minimum, or still the last one's. One k-point can split bonds that should be equal, by as much as 6% for a soft centre in a narrow gap, and so a splitting of that size doesn't show a real distortion. A guest's move off its site may be false too. Orbitals are Kohn–Sham ones at the supercell's one k-point, which misses the band edges, and count from that functional's own valence-band top with no correction for the cell's charge, so they aren't transition levels. The nearest atoms needn't all be bonded.", "host_band_edges_on_r²SCAN's_structure_with_the_mean_potentials_aligned": {"r²SCAN": {"valence_band_top_eV": 0.0, "conduction_band_bottom_eV": 4.24}, "HSE06": {"valence_band_top_eV": -0.69, "conduction_band_bottom_eV": 4.59}}, "r²SCAN": {"moments_and_shares": "within VASP's atomic spheres", "by_charge": {"+5": {"is_settled": false, "nearest_atoms_Å": {"O": [1.87, 1.88, 1.88, 1.88, 1.88, 1.89]}, "largest_move_of_a_host_atom_Å": 0.68, "the_cell's_moment_μB": 0, "highest_filled_orbital": {"eV": -0.03, "percent_on_the_guest": 0}, "lowest_empty_orbital": {"eV": 3.67, "percent_on_the_guest": 27}}, "+3": {"is_settled": false, "nearest_atoms_Å": {"O": [1.78, 1.8, 1.8, 2.8]}, "largest_move_of_a_host_atom_Å": 0.88, "the_cell's_moment_μB": 0, "highest_filled_orbital": {"eV": 0.13, "percent_on_the_guest": 18}, "lowest_empty_orbital": {"eV": 4.02, "percent_on_the_guest": 16}}, "-1": {"is_settled": false, "nearest_atoms_Å": {"O": [1.84], "La": [2.86, 2.86, 2.9]}, "largest_move_of_a_host_atom_Å": 1.72, "the_cell's_moment_μB": 0, "highest_filled_orbital": {"eV": 1.48, "percent_on_the_guest": 39}, "lowest_empty_orbital": {"eV": 4.06, "percent_on_the_guest": 17}}, "-3": {"is_settled": false, "nearest_atoms_Å": {"La": [2.75, 2.77, 2.94, 2.94, 3.19, 3.21], "O": [2.99, 3.0, 3.07, 3.12, 3.13, 3.19]}, "largest_move_of_a_host_atom_Å": 1.52, "the_cell's_moment_μB": 0, "highest_filled_orbital": {"eV": 1.77, "percent_on_the_guest": 44}, "lowest_empty_orbital": {"eV": 4.1, "percent_on_the_guest": 0}}}}, "HSE06": {"moments_and_shares": "Hirshfeld's and Voronoi's, in our DFT code", "by_charge": {"+5": {"is_settled": false, "nearest_atoms_Å": {"O": [1.87, 1.87, 1.87, 1.87, 1.88, 1.88]}, "largest_move_of_a_host_atom_Å": 0.7, "the_cell's_moment_μB": 0, "highest_filled_orbital": {"eV": -0.04, "percent_on_the_guest": 0}, "lowest_empty_orbital": {"eV": 4.8, "percent_on_the_guest": 16}}, "+3": {"is_settled": false, "nearest_atoms_Å": {"O": [1.77, 1.78, 1.79, 2.81]}, "largest_move_of_a_host_atom_Å": 0.87, "the_cell's_moment_μB": 0, "highest_filled_orbital": {"eV": 0.32, "percent_on_the_guest": 25}, "lowest_empty_orbital": {"eV": 5.12, "percent_on_the_guest": 14}}, "-1": {"is_settled": false, "nearest_atoms_Å": {"O": [1.82], "La": [2.87, 2.87, 2.91]}, "largest_move_of_a_host_atom_Å": 1.71, "the_cell's_moment_μB": 0, "highest_filled_orbital": {"eV": 1.71, "percent_on_the_guest": 50}, "lowest_empty_orbital": {"eV": 5.11, "percent_on_the_guest": 23}}, "-3": {"is_settled": false, "nearest_atoms_Å": {"La": [2.76, 2.78, 2.93, 2.94, 3.16, 3.18], "O": [3.01, 3.02, 3.05, 3.1, 3.13, 3.19]}, "largest_move_of_a_host_atom_Å": 1.52, "the_cell's_moment_μB": 0, "highest_filled_orbital": {"eV": 2.08, "percent_on_the_guest": 53}, "lowest_empty_orbital": {"eV": 5.07, "percent_on_the_guest": 2}}}}, "DD-RSH-CAM": {"moments_and_shares": "Hirshfeld's and Voronoi's, in our DFT code", "by_charge": {"+5": {"is_settled": false, "nearest_atoms_Å": {"O": [1.85, 1.85, 1.85, 1.85, 1.85, 1.86]}, "largest_move_of_a_host_atom_Å": 0.72, "the_cell's_moment_μB": 0, "highest_filled_orbital": {"eV": -0.05, "percent_on_the_guest": 0}, "lowest_empty_orbital": {"eV": 6.09, "percent_on_the_guest": 8}}, "+3": {"is_settled": false, "nearest_atoms_Å": {"O": [1.75, 1.76, 1.76, 2.83]}, "largest_move_of_a_host_atom_Å": 0.88, "the_cell's_moment_μB": 0, "highest_filled_orbital": {"eV": 0.48, "percent_on_the_guest": 29}, "lowest_empty_orbital": {"eV": 6.19, "percent_on_the_guest": 10}}, "-1": {"is_settled": false, "nearest_atoms_Å": {"O": [1.8], "La": [2.86, 2.87, 2.91]}, "largest_move_of_a_host_atom_Å": 1.7, "the_cell's_moment_μB": 0, "highest_filled_orbital": {"eV": 1.97, "percent_on_the_guest": 52}, "lowest_empty_orbital": {"eV": 6.18, "percent_on_the_guest": 20}}, "-3": {"is_settled": false, "nearest_atoms_Å": {"La": [2.75, 2.78, 2.95, 2.95, 3.18, 3.21], "O": [3.01, 3.02, 3.07, 3.13, 3.16, 3.22]}, "largest_move_of_a_host_atom_Å": 1.54, "the_cell's_moment_μB": 0, "highest_filled_orbital": {"eV": 2.3, "percent_on_the_guest": 55}, "lowest_empty_orbital": {"eV": 6.04, "percent_on_the_guest": 3}}}}}, "structure": {"host": {"relaxed_in": "r²SCAN", "relaxed_by": "our DFT code", "cell": {"a": 3.935, "c": 6.127}, "sites": [["La", "2d", "1/3", "2/3", 0.2462], ["O", "1a", 0, 0, 0], ["O", "2d", "1/3", "2/3", 0.6461]], "starting_structure": "a calculated one from the Materials Project"}, "defect_in_r²SCAN": {"supercell_vectors_Å": [[7.871, 0.0, -6.127], [-3.935, 6.816, -6.127], [3.935, 6.816, 6.127]], "the_16_nearest_atoms_from_the_guest_by_charge_Å": {"+5, not settled": [["O", 1.37, -0.8, 0.99], ["O", 1.39, 0.79, -0.99], ["O", -0.01, -1.6, -0.98], ["O", 0.01, 1.61, 0.98], ["O", -1.4, -0.79, 0.98], ["O", -1.39, 0.82, -0.98], ["La", -2.09, 1.23, 2.1], ["La", -2.11, -1.18, -2.12], ["La", 2.09, 1.2, 2.12], ["La", -0.03, -2.41, 2.12], ["La", 0.0, 2.42, -2.12], ["La", 2.07, -1.21, -2.15], ["O", -0.02, 0.01, 3.57], ["O", -0.02, 0.01, -3.57], ["O", 3.76, -2.16, -0.93], ["O", 3.76, 2.2, 0.9]], "+3, not settled": [["O", 1.12, -0.64, 1.22], ["O", 1.23, 0.95, -0.91], ["O", -0.2, -1.57, -0.86], ["O", -2.49, -0.98, 0.82], ["O", -0.48, 2.67, 0.99], ["La", 1.62, -0.97, -2.37], ["La", 1.47, 1.73, 2.03], ["La", -0.77, -2.12, 2.04], ["O", -2.6, 1.46, -0.9], ["La", -0.67, 2.68, -1.6], ["La", -2.63, -0.79, -1.67], ["La", -2.54, 1.41, 1.54], ["O", -0.74, 0.37, -3.22], ["O", -0.85, 0.38, 3.21], ["O", 3.17, -1.89, -0.95], ["La", 3.2, -1.92, 1.47]], "-1, not settled": [["O", -1.55, -0.86, -0.48], ["La", -0.13, 2.39, 1.57], ["La", 2.0, -1.27, 1.61], ["La", 1.99, 1.15, -1.77], ["La", -0.13, -2.32, -1.83], ["La", -2.09, -1.21, 1.72], ["La", -2.08, 1.12, -1.8], ["O", 1.85, 1.09, 2.11], ["O", -2.06, 1.11, 2.22], ["O", -0.06, -2.33, 2.24], ["O", 1.87, -1.17, -2.43], ["O", -0.06, 2.24, -2.43], ["O", -2.11, -1.19, -2.75], ["O", 3.78, 0.0, -0.09], ["O", 1.86, 3.33, -0.2], ["O", -2.09, 3.27, -0.13]], "-3, not settled": [["La", -0.47, 1.73, -2.09], ["La", 1.67, 0.66, 2.11], ["La", 1.54, -1.68, -1.85], ["La", -2.31, 0.4, 1.77], ["O", 1.66, 0.64, -2.41], ["O", -0.46, 1.84, 2.32], ["O", -0.09, -2.98, -0.75], ["O", -2.37, -1.85, 0.84], ["O", 1.75, -1.64, 2.01], ["O", -2.54, 0.38, -1.88], ["La", -0.29, -2.76, 1.58], ["La", -2.15, -1.84, -1.52], ["O", -0.44, -0.99, -3.29], ["O", -0.68, -0.86, 3.32], ["O", 3.38, 1.55, 0.81], ["O", -0.51, 3.8, -0.92]]}}}, "notes": {"on all the methods": ["Charges from +5 to −3 were calculated, in a supercell of 60 atoms whose images lie 10.0 Å apart. There, at one mean-value k-point, away from Γ, VASP relaxed 43 defect structures with PBEsol, and then, with r²SCAN, the best at each charge that the defect held. A relaxation stops, often at its first step in the second functional, once it is predicted to gain under 4 meV more in the first or 8 meV in the second (16 after its first step), and that gain is counted. One that runs out of steps may have up to 50 meV left. The size correction (after Kumagai and Oba) uses a static permittivity of 26 to 27 by axis.", "Only its likeliest places were calculated, so a lower one may have been missed.", "A guest that takes a host atom's site, and leaves that atom between the others, can count as this defect too, but the search often misses such forms. The values aren't compared with those of the two as separate defects, which may cost less.", "At a charge of −1 it has in effect taken one O's site in the first supercell, so the atom without a site is the host's.", "Only the nearest neighbours are listed, so longer bonds may be left out.", "Every value leaves out spin–orbit coupling, which in r²SCAN hardly changes the host's gap.", "The host was relaxed with its symmetry kept. On a coarser k-mesh that both codes took, VASP's gap with the supercell's PAW files differs from our DFT code's in HSE06 by +0.012 eV (+0.2%), and in DD-RSH-CAM by +0.013 eV (+0.2%).", "DD-RSH-CAM's share of exact exchange comes from the electronic permittivity in r²SCAN, and wasn't made self-consistent. Fitted to the screening in the random-phase approximation on r²SCAN's bands, its inverse range is 1.44 Å⁻¹.", "The search can miss a lower structure. In the quickest 59 settled defects of a random sample, twelve further random starting structures at each charge that they held lowered the least energy at some Fermi level by over 0.1 eV in 8, in r²SCAN's first supercell, and by up to 1.3 eV (26% of that gap). This record's search had no such random structures.", "To scale any error here, 0.1 eV is 1.9% of this crystal's gap in HSE06. The tests and other runs of ours that the methods' notes cite mostly used earlier builds of the programs."], "on r²SCAN": ["The band edges are HSE06's, by our DFT code, 5.3 eV apart, with the top placed by VASP. Aligned by the mean electrostatic potential, HSE06's valence-band top lies 0.69 eV below r²SCAN's, and its conduction-band bottom 0.35 eV above r²SCAN's, whose gap is 4.24 eV with the supercell's settings. Unless it is said below, a deep level stays put while those edges move, so its depth changes by that edge's shift.", "The defect's levels aren't settled, since at a charge of +2 a run didn't finish or didn't settle.", "The study goes on without counting those runs of the defect, so none of the numbers below is settled. That leaves no calculated state at a charge of +2, though one there may be stable. It may lie far lower, so any formation energy below may be far too high, and any charge beyond those that were calculated is a guess. As the Fermi level rises through the gap, the defect's charge goes from +5 to +3, then −1, then −3. (+5/+3) lies 1.08 eV above the valence-band top and 4.20 eV below the conduction-band bottom. It takes more than one electron at once (negative U), and there the charge +4 lies 0.44 eV higher. (+3/−1) isn't settled: at a charge of +2, a state that holds its electron may be missing. Whatever that state's energy, the charges +3 and +1 cross 2.97 eV above the valence-band top and 2.32 eV below the conduction-band bottom. The charge of −1 may not be stable at all, since the state at a charge of +2 may lie lower. (−1/−3) lies 3.81 eV above the valence-band top and 1.47 eV below the conduction-band bottom. It takes more than one electron at once (negative U), and there the charge −2 lies 0.39 eV higher.", "At a charge of −3, it has 6 La at 2.75 to 3.21 Å and 6 O at 2.99 to 3.19 Å, and 3 O atoms have moved 1.2 to 1.5 Å off their sites. At a charge of −1, it has 1 O at 1.84 Å, and one O atom has moved 1.7 Å away from it. At a charge of +3, it has 3 O at 1.79 Å, and one La atom has moved 0.9 Å away from it. At a charge of +5, it has 6 O at 1.88 Å.", "Formation energy, not settled: 3.81 eV with the Fermi level in mid-gap (−6.28 eV at the valence-band top and −0.57 eV at the conduction-band bottom), under the conditions of growth that favour the defect most, with a chemical potential, counted from the element at 0 K, of 0.00 eV for As, in equilibrium with elemental As. Where the energy is below zero, the defect would form until it had moved the Fermi level.", "At a charge of −3 the defect can capture a hole from the valence-band top, which frees 3.42 eV. Its luminescence isn't settled, since its levels aren't, so these numbers are only for information. The atoms then rearrange, by 34.6 amu^½ Å in mass-weighted distance, and give 1.16 eV to phonons, so the emission peaks at 2.26 eV. Of that relaxation, 0.30 eV is the correction for the cell's size, mostly for the ions' polarisation beyond it. The motion and its forces are only those within the cell. An atom moves by 1.5 Å or more, even to the nearest copy of the final structure. By the forces that set off that motion, the phonons' mean energy is 30 meV, and so the Huang–Rhys factor is 39. That makes the band 0.44 eV wide at half its height in the cold, and 0.61 eV at 300 K. The two states' parabolas cross 1.1 eV up, which is the classical barrier to capture without light. Any error in HSE06's gap passes into these energies. This capture is at the level (−2/−3), 3.42 eV above the valence-band top and 1.87 eV below the conduction-band bottom. That isn't among the levels above, since the state at a charge of −2 misses being stable by 0.39 eV where it comes nearest. In that state, with one unpaired electron and 65% of the atoms' spin on one As and one O, it has 1 O at 2.25 Å, and one O atom has moved 2.2 Å away from it. The guest has a host atom's site at a charge of −2 but not at −3, so the zero-phonon line and any relaxation energy include that rearrangement, which a capture may not bring about.", "At a charge of +5 and +3 at least one starting structure didn't settle, or moved atoms too far out for this cell, and is left out. Much of the conduction-band bottom lies on La, whose 4f levels r²SCAN misplaces, so the defect's levels are less sure than usual. At a charge of +5 the correction for the cell's size is 2.5 eV. It takes the charge as a point, and hasn't been tested here at so high a charge, so what rests on that state is less sure than usual. The search stops at a charge of −3, though the defect may have room for more electrons. So a level may be missing, and the formation energy too high where the Fermi level is high. Runs beyond it were made, but some didn't settle or moved atoms too far out for this cell.", "These further numbers aren't settled. By r²SCAN's own states, at +5, +4, +3, +1, 0, −1, −2 and −3, (+3/−1) lies 2.34 eV below the conduction-band bottom. With a calculated band mass of 1.3 free-electron masses, a hydrogen-like model would bind the electron at a charge of +2 by roughly 0.24 eV.", "The chemical potentials rest on energies at 0 K in r²SCAN, by our DFT code, of the elements, the host and any competing phases, each relaxed within its symmetry and searched for lower magnetic states in small cells. Those phases were picked from lists of known and predicted crystals by earlier calculations and learned potentials' estimates, so one may have been missed. Unmeasured cells that seem to be only the host with a little of the guest weren't counted."], "on HSE06": ["The defect's levels aren't settled, since at a charge of +2 a run didn't finish or didn't settle. The study goes on without counting those runs of the defect, so none of the numbers below is settled. That leaves no calculated state at a charge of +2, though one there may be stable. It may lie far lower, so any formation energy below may be far too high, and any charge beyond those that were calculated is a guess.", "Our DFT code then relaxed the perfect cell and eight of the defect's structures in HSE06, on the same lattice. The perfect cell's atoms moved by up to 0.01 Å, which gained 0.01 eV, and the defect's structures were given the same moves beforehand. The valence-band top and the gap of 5.23 eV are HSE06's by our DFT code for the crystal's own cell, whose atoms were relaxed likewise, but on a k-mesh and with its symmetry kept. That narrowed the gap by 0.05 eV.", "At each structure's end our DFT code searched for a lower electronic state, with the net spin free. The atoms were held in that search, so it can miss a state that is lower only once they have moved. For the states that count it found none more than 0.03 eV lower.", "As the Fermi level rises through the gap, the defect's charge goes from +5 to +3, then −1, then −3. (+5/+3) lies 1.17 eV above the valence-band top and 4.07 eV below the conduction-band bottom. It takes more than one electron at once (negative U), and there the charge +4 lies 0.48 eV higher. (+3/−1) isn't settled: at a charge of +2, a state that holds its electron may be missing. Whatever that state's energy, the charges +3 and +1 cross 3.02 eV above the valence-band top and 2.21 eV below the conduction-band bottom. The charge of −1 may not be stable at all, since the state at a charge of +2 may lie lower. (−1/−3) lies 3.74 eV above the valence-band top and 1.49 eV below the conduction-band bottom. It takes more than one electron at once (negative U), and there the charge −2 lies 0.55 eV higher.", "Counting from the valence-band top, the study from r²SCAN's energies, in HSE06's gap of 5.28 eV on r²SCAN's structure, has (+5/+3) at 1.08 eV; (+3/−1) unsettled at 2.94 eV; (−1/−3) at 3.81 eV.", "At a charge of −3, it has 6 La at 2.76 to 3.18 Å and 6 O at 3.01 to 3.19 Å, and 3 O atoms have moved 1.2 to 1.5 Å off their sites. At a charge of −1, it has 1 O at 1.82 Å, and one O atom has moved 1.7 Å away from it. At a charge of +3, it has 3 O at 1.78 Å, and one La atom has moved 0.9 Å away from it. At a charge of +5, it has 6 O at 1.87 Å, and 6 O atoms have moved 0.7 Å towards it.", "The defect's own relaxation in HSE06 gained 0.04 eV at +5, 0.17 eV at +4, 0.02 eV at +3, 0.02 eV at +1, 0.02 eV at 0, 0.03 eV at −1, 0.03 eV at −2 and 0.03 eV at −3.", "At a charge of +5 the defect can capture an electron from the conduction-band bottom, which frees 3.59 eV. Its luminescence isn't settled, since its levels aren't, so these numbers are only for information. The atoms then move, by 16.0 amu^½ Å in mass-weighted distance, and give 2.85 eV to phonons, so the emission peaks at 0.74 eV. Of that relaxation, 0.20 eV is the correction for the cell's size, mostly for the ions' polarisation beyond it. The motion and its forces are only those within the cell. By the forces that set off that motion, the phonons' mean energy is 28 meV, and so the Huang–Rhys factor is 101. That makes the band 0.67 eV wide at half its height in the cold, and 0.95 eV at 300 K. The two states' parabolas cross 0.05 eV up, which is the classical barrier to capture without light. Any error in HSE06's gap passes into these energies. This capture is at the level (+5/+4), 1.65 eV above the valence-band top and 3.59 eV below the conduction-band bottom. That isn't among the levels above, since the state at a charge of +4 misses being stable by 0.48 eV where it comes nearest. In that state, with one unpaired electron and 75% of the atoms' spin on one As and two O, it has 4 O at 1.73 to 2.01 Å, and 2 La atoms have moved 0.8 to 0.9 Å away from it.", "At a charge of +5 and +3 at least one starting structure didn't settle, or moved atoms too far out for this cell, and is left out. Much of the conduction-band bottom lies on La, whose 4f levels r²SCAN misplaces, so the defect's levels are less sure than usual. At a charge of +5 the correction for the cell's size is 1.3 eV. It takes the charge as a point, and hasn't been tested here at so high a charge, so what rests on that state is less sure than usual. The search stops at a charge of −3, though the defect may have room for more electrons. So a level may be missing where the Fermi level is high. Runs beyond it were made, but some didn't settle or moved atoms too far out for this cell.", "These further numbers aren't settled. By HSE06's own states, at +5, +4, +3, +1, 0, −1, −2 and −3, (+3/−1) lies 2.29 eV below the conduction-band bottom."], "on DD-RSH-CAM": ["The defect's levels aren't settled, since at a charge of +2 a run didn't finish or didn't settle. The study goes on without counting those runs of the defect, so none of the numbers below is settled. That leaves no calculated state at a charge of +2, though one there may be stable. It may lie far lower, so any formation energy below may be far too high, and any charge beyond those that were calculated is a guess.", "Our DFT code then relaxed the perfect cell and eight of the defect's structures in DD-RSH-CAM, on the same lattice. The perfect cell's atoms moved by up to 0.01 Å, which gained 0.03 eV, and the defect's structures were given the same moves beforehand. The valence-band top and the gap of 6.23 eV are DD-RSH-CAM's by our DFT code for the crystal's own cell, whose atoms were relaxed likewise, but on a k-mesh and with its symmetry kept. That narrowed the gap by 0.07 eV. DD-RSH-CAM's share of exact exchange falls from 100% at short range to 22% at long range, which is the inverse of the crystal's electronic permittivity, and is half way between at 0.3 Å.", "At each structure's end our DFT code searched for a lower electronic state, with the net spin free. The atoms were held in that search, so it can miss a state that is lower only once they have moved. For the states that count it found none more than 0.03 eV lower.", "As the Fermi level rises through the gap, the defect's charge goes from +5 to +3, then −1, then −3. (+5/+3) lies 1.99 eV above the valence-band top and 4.24 eV below the conduction-band bottom. It takes more than one electron at once (negative U), and there the charge +4 lies 0.48 eV higher. (+3/−1) isn't settled: at a charge of +2, a state that holds its electron may be missing. Whatever that state's energy, the charges +3 and +1 cross 3.81 eV above the valence-band top and 2.42 eV below the conduction-band bottom. The charge of −1 may not be stable at all, since the state at a charge of +2 may lie lower. (−1/−3) lies 4.36 eV above the valence-band top and 1.87 eV below the conduction-band bottom. It takes more than one electron at once (negative U), and there the charge −2 lies 0.69 eV higher.", "Counting from the valence-band top, the study from r²SCAN's energies, in HSE06's gap of 5.3 eV, has (+5/+3) at 1.08 eV; (+3/−1) unsettled at 2.94 eV; (−1/−3) at 3.81 eV. That puts (+5/+3) 4.20 eV and (−1/−3) 1.47 eV below HSE06's conduction-band bottom.", "At a charge of −3, it has 6 La at 2.75 to 3.21 Å and 6 O at 3.01 to 3.22 Å, and 3 O atoms have moved 1.2 to 1.5 Å off their sites. At a charge of −1, it has 1 O at 1.80 Å, and one O atom has moved 1.7 Å away from it. At a charge of +3, it has 3 O at 1.76 Å, and one La atom has moved 0.9 Å away from it. At a charge of +5, it has 6 O at 1.85 Å, and 6 O atoms have moved 0.7 Å towards it.", "The defect's own relaxation in DD-RSH-CAM gained 0.10 eV at +5, 0.34 eV at +4, 0.09 eV at +3, 0.05 eV at +1, 0.03 eV at 0, 0.04 eV at −1, 0.04 eV at −2 and 0.08 eV at −3.", "At a charge of +5 the defect can capture an electron from the conduction-band bottom, which frees 3.77 eV. Its luminescence isn't settled, since a carrier has a wide orbital, which in so small a cell gains too much by exchange with itself, so these numbers are only for information. The atoms then move, by 16.3 amu^½ Å in mass-weighted distance, and give 2.99 eV to phonons, so the emission peaks at 0.78 eV. Of that relaxation, 0.17 eV is the correction for the cell's size, mostly for the ions' polarisation beyond it. The motion and its forces are only those within the cell. By the forces that set off that motion, the phonons' mean energy is 7 meV, and so the Huang–Rhys factor is 400. That makes the band 0.35 eV wide at half its height in the cold, and 0.93 eV at 300 K. The two states' parabolas cross 0.05 eV up, which is the classical barrier to capture without light. Any error in DD-RSH-CAM's gap passes into these energies. This capture is at the level (+5/+4), 2.47 eV above the valence-band top and 3.77 eV below the conduction-band bottom. That isn't among the levels above, since the state at a charge of +4 misses being stable by 0.48 eV where it comes nearest. In that state, with one unpaired electron and 79% of the atoms' spin on one As and two O, it has 4 O at 1.71 to 1.97 Å, and 2 La atoms have moved 0.8 to 0.9 Å away from it.", "At a charge of +5 and +3 at least one starting structure didn't settle, or moved atoms too far out for this cell, and is left out. Much of the conduction-band bottom lies on La, whose 4f levels r²SCAN misplaces, so the defect's levels are less sure than usual. At a charge of +5 the correction for the cell's size is 1.2 eV. It takes the charge as a point, and hasn't been tested here at so high a charge, so what rests on that state is less sure than usual. The search stops at a charge of −3, though the defect may have room for more electrons. So a level may be missing where the Fermi level is high. Runs beyond it were made, but some didn't settle or moved atoms too far out for this cell.", "These further numbers aren't settled. By DD-RSH-CAM's own states, at +5, +4, +3, +1, 0, −1, −2 and −3, (+3/−1) lies 2.57 eV below the conduction-band bottom."]}, "run_times": ["HSE06 single point, with a search for lower states, in our DFT code (60 atoms): 315 s on 8 vCPUs (AMD EPYC).", "HSE06 relaxation, with a search for lower states, in our DFT code, 2 runs (60 to 61 atoms): 194 to 1,124 s each on 8 vCPUs (AMD EPYC, Intel Xeon).", "HSE06 band edges of the host in our DFT code (5 atoms): 12 s on 16 vCPUs (AMD EPYC).", "HSE06 relaxation of the host's own cell in our DFT code (5 atoms): 23 s on 8 vCPUs (AMD EPYC).", "HSE06 band edges of the host in our DFT code (5 atoms): 26 s on 8 vCPUs (AMD EPYC).", "HSE06 relaxation, with a search for lower states, in our DFT code, 8 runs (61 atoms): 16 to 36 s each on one H200.", "DD-RSH-CAM single point, with a search for lower states, in our DFT code (60 atoms): 382 s on 8 vCPUs (AMD EPYC).", "DD-RSH-CAM relaxation, with a search for lower states, in our DFT code, 2 runs (60 to 61 atoms): 399 to 2,432 s each on 8 vCPUs (AMD EPYC, Intel Xeon).", "DD-RSH-CAM band edges of the host in our DFT code (5 atoms): 14 s on 16 vCPUs (AMD EPYC).", "DD-RSH-CAM relaxation of the host's own cell in our DFT code (5 atoms): 40 s on 8 vCPUs (Intel Xeon).", "DD-RSH-CAM band edges of the host in our DFT code (5 atoms): 98 s on 8 vCPUs (Intel Xeon).", "DD-RSH-CAM relaxation, with a search for lower states, in our DFT code, 9 runs (60 to 61 atoms): 21 to 58 s each on one H200.", "HSE06 single point, with a search for lower states, in our DFT code (61 atoms): 14 s on one H200.", "DD-RSH-CAM single point, with a search for lower states, in our DFT code (61 atoms): 28 s on one H200."]}